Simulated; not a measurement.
{"formula": "LiTlPuCl5", "space_group": "C2/c", "property": "relaxed structure and formation energy", "method": {"name": "r²SCAN+U (U = 1 eV on Pu)", "program": "dft", "known_error": "On 18 oxides and halides of Np and Pu in our tests, each left out of the fit of its elements' energies, it missed measured formation enthalpies by 0.04 eV per atom on average, but, partly against estimated enthalpies, it put some halides 0.05 to 0.27 too low."}, "notes": ["A learned potential took the relaxation's first steps, and DFT finished it. No distortion of lower symmetry was looked for, except any that an order of spins or orbitals brings, so the crystal may be unstable against one.", "The values with spin–orbit coupling rest on a further run, with no atom moved and the spins started along c. All the others leave it out.", "The hull is built from a list of measured and predicted phases of these elements, in the same method. Most of those were relaxed by a learned potential and then loosely by DFT, which in a few left the potential's cell as it was.", "The energies of the metals with a U, and of O₂, F₂ and Cl₂, each have a shift that is fitted to measured formation enthalpies.", "The density takes Pu's mass number as 244.", "A label such as Cl1 counts that element's sites, in the structure's order.", "The formation energy is relative to bcc Li, hcp Tl, Pu's fitted energy and Cl₂'s fitted energy.", "Our list of phases has no other structure of this formula, so none was compared.", "The moments on plutonium are the spins alone, without the orbital moment, which opposes the spin and is usually as large or larger. The real moments on plutonium, and their order, may be quite different, or they may vanish. With five 5f electrons plutonium's real moment is about 1 μB at most, and with six it is zero, so a larger spin here doesn't mean a larger real moment.", "Plutonium has no stable isotope, so this crystal is radioactive.", "The formation energy isn't corrected for spin–orbit coupling.", "In our tests on NpO₂ and PuO₂, the gap in r²SCAN+U was 0.9 to 1.4 eV too narrow (against the measured gaps in McCleskey et al., J. Appl. Phys. 113, 013515, 2013).", "With spin–orbit coupling a gap in r²SCAN+U is usually too narrow, so it needn't be nearer the real one than the gap without.", "r²SCAN+U can choose the wrong magnetic order, or give one to a crystal that really has none."], "caution": "Some of these results are doubtful; see the notes after them.", "structure": {"cell": {"a": 8.793, "b": 12.119, "c": 10.029, "beta": 112.39}, "sites": [["Li", "4e", 0, 0.3106, 0.25], ["Tl", "4e", 0, 0.6414, 0.25], ["Pu", "4a", 0, 0, 0], ["Cl", "4e", 0, 0.9067, 0.25], ["Cl", "8f", 0.1169, 0.1995, 0.1192], ["Cl", "8f", 0.1846, 0.4307, 0.4319]], "relaxed_in": "r²SCAN+U (U = 1 eV on Pu)", "before_relaxation": {"source": "a calculated one from the Alexandria database", "space_group": "C2/c", "cell": {"a": 8.969, "b": 12.215, "c": 10.17, "beta": 113.69}, "sites": [["Li", "4e", 0, 0.3089, 0.25], ["Tl", "4e", 0, 0.6464, 0.25], ["Pu", "4a", 0, 0, 0], ["Cl", "4e", 0, 0.9176, 0.25], ["Cl", "8f", 0.1108, 0.1998, 0.1152], ["Cl", "8f", 0.1876, 0.4334, 0.4244]]}}, "values": {"formation_energy_eV_per_atom": -2.016, "energy_above_hull_meV_per_atom": 47, "band_gap_eV": 1.99, "gap_is_direct": true, "least_direct_gap_eV": 1.99, "density_g_per_cm3": 4.25, "volume_Å3_per_atom": 30.88, "magnetic_order": "ferromagnetic", "kind_of_order_is_decided_in_this_method": false, "net_moment_μB_per_formula_unit": 5.0, "band_gap_with_spin_orbit_eV": 1.87, "dimensions_of_bonding": 3, "is_polar": false, "nearest_neighbours_Å": {"Li–Cl": 2.37, "Pu–Cl": 2.72, "Tl–Cl": 3.19}, "neighbours": {"Li": "4 Cl (2 at 2.37 and 2 at 2.41 Å) [LiCl₄ tetrahedron, angles 103 to 117°]", "Tl": "5 Cl (2 at 3.19, 2 at 3.20 and 1 at 3.22 Å)", "Pu": "6 Cl (4 at 2.72 and 2 at 2.75 Å) [PuCl₆ octahedron, angles 84 to 96°]", "Cl1": "2 Pu at 2.75 Å (131° apart) and 1 Tl at 3.22 Å", "Cl2": "1 Li at 2.37 Å, 1 Pu at 2.72 Å and 1 Tl at 3.19 Å", "Cl3": "1 Li at 2.41 Å, 1 Pu at 2.72 Å and 1 Tl at 3.20 Å"}, "lowest_mixture_of_other_formulas": [{"formula": "Tl2PuCl5", "space_group": "Pnma", "share_of_atoms": 0.5, "formation_energy_eV_per_atom": -1.865, "structure_is_from": "Alexandria"}, {"formula": "LiCl", "space_group": "Fm-3m", "share_of_atoms": 0.25, "formation_energy_eV_per_atom": -2.059, "structure_is_from": "the Materials Project"}, {"formula": "PuCl3", "space_group": "P6_3/m", "share_of_atoms": 0.25, "formation_energy_eV_per_atom": -2.461, "structure_is_from": "the Materials Project"}], "energy_above_that_mixture_meV_per_atom": 47}, "notes_on_the_results": {"notes": ["Through its 4 Cl, Li shares an edge with 1 Tl, and corners with 2 Tl and 4 Pu. Through its 5 Cl, Tl shares edges with 1 Li and 2 Pu, and corners with 2 Li and 2 Pu. Through its 6 Cl, Pu shares edges with 2 Tl, and corners with 4 Li, 2 Tl and 2 Pu (Pu–Cl–Pu 131°).", "The magnetic order is undecided, since the lowest states are too close to rank with confidence.", "Occupations of the f shells' natural orbitals, out of 1 for each spin, with U = 1 eV on Pu: Pu, majority 1.00, 0.99 × 4, 0.07 × 2 and minority 0.04 × 2, 0.03, 0.02, 0.01 × 2, 0.00. These 5f orbitals are found without spin–orbit coupling, which would mix them, so the real states are combinations of them.", "The electrons with a U may settle in several states, and this is the lowest that a search found in this cell.", "The band gap is direct, at the zone-boundary point k = (0, 1, 0). Both edges of the gap belong to the majority spin. The valence bands are as high at Γ, to within 0.01 eV. Here k is in the reciprocal axes of the conventional cell."]}, "run_times": {"relaxation_and_ground_state": ["The learned potential PET-OMat, first guess at the structure, which DFT may not use (16 atoms): 10 s on 4 vCPUs (Intel Xeon).", "r²SCAN+U single point, 9 runs (16 atoms, spin-polarised): from 33 s (12 k-points, light settings) to 2.6 min (3×3×3 k-mesh) on 4 vCPUs (Intel Xeon), summing to 11 min.", "r²SCAN+U single point, 5 runs (32 atoms, spin-polarised, light settings): from 21 s (8 k-points) to 71 s (9 k-points) on 16 vCPUs (Intel Xeon), summing to 3.0 min.", "r²SCAN+U search for the lowest filling of the orbitals, 2 runs (16 atoms, 9 k-points, spin-polarised, light settings): 43 s to 1.8 min each on 4 vCPUs (Intel Xeon).", "r²SCAN+U relaxation, 5 runs (spin-polarised): from 3.9 min (16 atoms, 96 k-points, 2 steps) to 7.6 min (32 atoms, 48 k-points, 2 steps) on 16 vCPUs (Intel Xeon), summing to 28 min.", "r²SCAN+U single point with band energies, 3 runs (16 atoms, spin-polarised): from 34 s (16 k-points, bands at 12 k-points) to 91 s (96 k-points, bands at 56 k-points) on 16 vCPUs (Intel Xeon), summing to 3.3 min.", "r²SCAN+U+SOC single point with band energies, 2 runs (16 atoms, 16 k-points): 3.0 min (bands at 12 k-points) and 17 min (with a search for the band edges over many further k-points) on 16 vCPUs (Intel Xeon).", "Together these used 15 vCPU-hours."]}}